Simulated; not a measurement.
{"formula": "ZnBeGe2N4", "space_group": "I-4", "property": "point defect", "of": {"defect": "Ge vacancy", "site": ["Ge", "2d", 0, 0.5, 0.75]}, "method": {"name": "HSE06 supercell at one k-point, with the atoms held where r²SCAN left them after a search in PBEsol, and corrected for its size", "program": "VASP 6.6.1, with our DFT code for the band gap and the permittivities, and pydefect 0.10.1 for the correction", "known_error": "This sort of defect wasn't checked systematically, but donors' levels deeper than 0.1 eV were 0.3 eV from measured ones on average, and anion vacancies' 0.5 eV; it binds localised holes less deeply than our study in r²SCAN, by up to 2 eV in the widest gaps."}, "notes": ["At a charge of −2 or above, the vacancy's holes can bond the anions around it in many ways. So further starting structures brought those anions together, or moved one towards the empty site. The most promising new structures, if any, were also relaxed in r²SCAN, and count where it finds them clearly lower. A still lower one isn't ruled out.", "The remaining notes are on the crystal's structure and ground state.", "The gap in r²SCAN is typically 20 to 30% too narrow, by our tests."], "caution": "Some of these results are doubtful; see the notes after them.", "structure": {"cell": {"a": 4.352, "c": 8.648}, "sites": [["Zn", "2a", 0, 0, 0], ["Be", "2c", 0, 0.5, 0.25], ["Ge", "2b", 0, 0, 0.5], ["Ge", "2d", 0, 0.5, 0.75], ["N", "8g", 0.2286, 0.2429, 0.3658]], "relaxed_in": "r²SCAN", "starting_structure": "a calculated one from the Open Quantum Materials Database"}, "values": {"host_band_gap_eV": 3.83, "stable_charges": [4, 2, 1, 0, -2, -3, -4], "further_charges_may_be_stable": true, "transition_levels": [{"charges": "+4/+2", "above_valence_band_eV": 0.39, "below_conduction_band_eV": 3.43}, {"charges": "+2/+1", "above_valence_band_eV": 1.09, "below_conduction_band_eV": 2.73}, {"charges": "+1/0", "above_valence_band_eV": 1.78, "below_conduction_band_eV": 2.05}, {"charges": "0/-2", "above_valence_band_eV": 2.51, "below_conduction_band_eV": 1.32}, {"charges": "-2/-3", "above_valence_band_eV": null, "below_conduction_band_eV": null}, {"charges": "-3/-4", "above_valence_band_eV": null, "below_conduction_band_eV": null}]}, "ground_state": {"method": "r²SCAN", "program": "our DFT code", "energy_above_hull_meV_per_atom": 38, "magnetic_order": "none"}, "notes_on_the_results": {"notes": ["Charges from +4 to −4 were calculated, in a supercell of 80 atoms whose images lie 9.7 Å apart. There, at one mean-value k-point, away from Γ, VASP relaxed 57 defect structures with PBEsol, and then, with r²SCAN, the best at each charge that the defect held. A relaxation stops, often at its first step in the second functional, once it is predicted to gain under 4 meV more in the first or 8 meV in the second, and that gain is counted. One that runs out of steps may have up to 50 meV left. The size correction (after Kumagai and Oba) uses a static permittivity of 9.7 to 9.8 by axis. Of two sites it is on the one that is lowest at a charge of −4, by 0.87 eV in PBEsol. Its other charges were started only there, and on another site its levels may differ.", "VASP then ran HSE06 on ten of the defect's structures and on the perfect cell, with the atoms held. Those are the states that were stable in r²SCAN or might become so, and the hybrid hasn't tested any other charge. The valence-band top is the perfect cell's highest level, moved by r²SCAN's step from its k-point to the true top, and the gap of 3.8 eV is HSE06's by our DFT code.", "A hybrid can put a charge's structures and spins in another order than r²SCAN does, and tends to favour bonds between anions. So any other one that r²SCAN had relaxed was to be repeated too, if by r²SCAN's differences of energy it would come within 0.2 eV of being stable in HSE06, or within 0.8 eV where it has more such bonds than r²SCAN's choice. That added one run, at a charge of −1, but that changes none of the stable states.", "As the Fermi level rises through the gap, the defect's charge goes from +4 to +2, then +1, then 0, then −2, then −3, then −4. (+4/+2) lies 0.39 eV above the valence-band top and 3.43 eV below the conduction-band bottom. It takes more than one electron at once, but there the charge +3 lies 0.00 eV higher, so near that a negative U isn't shown. (+2/+1) lies 1.09 eV above the valence-band top and 2.73 eV below the conduction-band bottom. (+1/0) lies 1.78 eV above the valence-band top and 2.05 eV below the conduction-band bottom. (0/−2) lies 2.51 eV above the valence-band top and 1.32 eV below the conduction-band bottom. It takes more than one electron at once, but there the charge −1 lies 0.01 eV higher, so near that a negative U isn't shown.", "At a charge of −4, its 4 nearest N (at first 1.87 Å away) move about 0.2 Å outwards. At a charge of −3, with one unpaired electron and 71% of the atoms' spin on one N, its 4 nearest N (at first 1.87 Å away) move about 0.2 Å outwards. At a charge of −2, with two unpaired electrons and 74% of the atoms' spin on three N, its 4 nearest N (at first 1.87 Å away) move about 0.2 Å outwards. At a charge of 0, one N atom nearby moves 2.1 Å, into the empty site, and then has 3 N at 1.51 to 1.59 Å. At a charge of +1, with one unpaired electron and 46% of the atoms' spin on one N, one N atom nearby moves 2.3 Å, into the empty site, and then has 3 N at 1.43 to 1.47 Å.", "At a charge of +2, HSE06 leaves a force of 1.2 eV/Å, net of any in the perfect cell, on an atom, so that state might gain up to some tenths of an eV by relaxing.", "Each charge's spin was chosen at a k-point that splits degenerate levels, and in PBEsol unless another came close there, so a higher one may be the true one. At a charge of 0 and +1 it has in effect become N on Ge's site beside a vacancy of N. No barrier to that change was calculated, so a plain vacancy may persist, with other levels. Only the nearest neighbours are listed, so longer bonds may be left out.", "The study in r²SCAN has these doubts, which the hybrid hasn't tested. With the Fermi level at the conduction-band bottom, Be on Ge's site and a distant vacancy of Be together may cost less, so there this vacancy may turn into such a pair.", "HSE06 often makes so wide a gap too narrow, by a few tenths of an eV or, in the widest, by over 2 eV, so levels may lie further from one edge or both than is given, and one just inside the true gap may be missed.", "Separate calculations, on this crystal or similar ones, suggest that, at a charge of −3 or −4, the vacancy may have a lower structure than this search found, in which an atom of another element has left its own site for the empty one. So the values that this is estimated to change most aren't given, and others may be off by some tenths of an eV. The other values and notes are for the structures that were found, which may persist behind a barrier that wasn't calculated."]}, "run_times": {"this_property": ["Our DFT code, r²SCAN single point (8 atoms, 128 k-points): 4 s on 4 vCPUs (AMD EPYC 9R45).", "Our DFT code, HSE06 single point (8 atoms, 128 k-points): 15 s on 16 vCPUs (AMD EPYC).", "Our DFT code, r²SCAN single point with band energies (8 atoms, 245 k-points, bands at 4 k-points): 8 s on 4 vCPUs (AMD EPYC).", "Our DFT code, r²SCAN DFPT Γ-point phonons, permittivity and Born charges with their ground state (8 atoms, 6×6×6 k-mesh, further k-points of its own for the field's response): 18 s on 16 vCPUs (AMD EPYC).", "pydefect, finite-size charge corrections, 67 runs: 2 to 5 s each on 4 vCPUs, summing to 2.7 min.", "Its runs, timed or not, include those on the perfect crystal, and the semilocal search for the defect's structures."]}}